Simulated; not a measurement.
{"formula": "Ca5In2Sb", "space_group": "I4/mcm", "property": "Bader charges", "method": {"name": "r²SCAN, with Bader's analysis of the density", "program": "our DFT code", "known_error": "In our tests on over 100 crystals, our DFT code's and VASP's mean charges of an element differed by 0.01 e in the median, and by about 0.3 e at most, in perchlorates, where our DFT code's match a calculation with all the electrons."}, "notes": ["A Bader charge is not an oxidation state: in a salt it's usually smaller, and in an alloy it also counts how the atoms share the space.", "Our own script averages the atoms' charges, and gives any maximum of the density on a bond between two like atoms of a non-metal or metalloid to those atoms.", "The values leave out spin–orbit coupling."], "caution": "Some of these results are doubtful; see the notes after them.", "structure": {"cell": {"a": 8.382, "c": 14.459}, "sites": [["Ca", "4c", 0, 0, 0], ["Ca", "16l", 0.1705, 0.6705, 0.1443], ["In", "8h", 0.3769, 0.8769, 0], ["Sb", "4a", 0, 0, 0.25]], "relaxed_in": "r²SCAN", "starting_structure": "a calculated one from the Alexandria database"}, "values": {"mean_charges_e": null}, "ground_state": {"method": "r²SCAN", "program": "our DFT code", "energy_above_hull_meV_per_atom": 59, "magnetic_order": "ferromagnetic"}, "notes_on_the_results": {"notes": ["A run for this analysis departs from the ground state's: a moment differs by 0.57 μB. So one of the two isn't converged, or they are in different states. For that reason its figures, which follow, don't count as the crystal's values.", "Bader charges, in e, as each element's mean: Ca +1.30, In −2.09 and Sb −2.33.", "The atoms' regions have mean volumes, in Å³, of: Ca 17.6, In 52.0 and Sb 62.0.", "The remaining notes are on the crystal's structure and ground state.", "DFT often gives a metal weak moments that the real one lacks, so this one's may not be real."]}, "run_times": {"this_property": ["Our DFT code, r²SCAN single point with Bader charges, 2 runs (16 atoms, 200 k-points, spin-polarised): 1.9 to 2.3 min each on 16 vCPUs (Intel Xeon)."]}}